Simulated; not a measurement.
{"formula": "ZrO2", "space_group": "P2_1/c", "property": "point defect", "of": {"defect": "Sb on Zr's site"}, "method": {"name": "r²SCAN supercell at one k-point, searched from several starting structures in PBEsol, corrected for its size, and set against HSE06's band edges, with the energies of the states that are stable or nearly so from a larger supercell of 144 atoms", "program": "VASP 6.6.1, with our DFT code for the band edges and the permittivity, and pydefect 0.10.1 for the correction", "known_error": "Twenty donors' levels were 0.15 eV from measured ones on average, but the seven deeper than 0.1 eV were 0.4 off and the worst 1.4; formation energies were 0.5 eV off for Schottky and Frenkel pairs, nearly all in halides, and a like calculation of neutral oxygen vacancies was 0.8 eV off; those tests had no larger supercell."}, "notes": ["Charges from +1 to −1 were calculated, in a supercell of 72 atoms whose images lie 9.6 Å apart. There, at one mean-value k-point, away from Γ, VASP relaxed 22 defect structures with PBEsol, and then, with r²SCAN, the best at each charge that the defect held. A relaxation stops, often at its first step in the second functional, once it is predicted to gain under 4 meV more in the first or 8 meV in the second, and that gain is counted. One that runs out of steps may have up to 50 meV left. The size correction (after Kumagai and Oba) uses a static permittivity of 17 to 23 by axis.", "The remaining notes are on the crystal's structure and ground state.", "The gap in r²SCAN is typically 20 to 30% too narrow, by our tests."], "caution": "Some of these results are doubtful; see the notes after them.", "values": {"host_band_gap_eV": 5.21, "stable_charges": [1, -1], "transition_levels": [{"charges": "+1/-1", "above_valence_band_eV": 3.17, "below_conduction_band_eV": 2.04}], "formation_energy_with_fermi_level_at_valence_band_top_eV": {"+1": -2.15, "0": 1.26, "-1": 4.18}, "formation_energy_with_fermi_level_in_mid_gap_eV": 0.45, "growth_for_these_energies": {"favours_the_defect": "most", "chemical_potentials_from_elements_at_0_K_eV": {"Sb": -0.57, "Zr": -7.3}, "in_equilibrium_with": ["solid SbO₂ from the Materials Project"]}, "capture_of_a_carrier": {"charge_before": -1, "captures": "hole", "zero_phonon_line_eV": 2.92, "relaxation_energy_eV": 0.94, "mean_phonon_energy_meV": 64, "huang_rhys_factor": 14.6, "classical_barrier_to_nonradiative_capture_eV": 1.05, "emission_peak_if_radiative_eV": 1.98, "emission_width_at_300_K_eV": 0.63}}, "structure": {"cell": {"a": 5.154, "b": 5.225, "c": 5.332, "beta": 99.41}, "sites": [["Zr", "4e", 0.2239, 0.0422, 0.2903], ["O", "4e", 0.0503, 0.7427, 0.5222], ["O", "4e", 0.4313, 0.1674, 0.6551]], "relaxed_in": "r²SCAN", "starting_structure": "a measured one from the Crystallography Open Database"}, "ground_state": {"method": "r²SCAN", "program": "our DFT code", "energy_above_hull_meV_per_atom": 0, "magnetic_order": "none"}, "notes_on_the_results": {"notes": ["Aligned by the mean electrostatic potential, HSE06's valence-band top lies 0.70 eV below r²SCAN's, and its conduction-band bottom 0.36 eV above r²SCAN's, whose gap is 4.15 eV with the supercell's settings. Unless it is said below, a deep level stays put while those edges move, so its depth changes by that edge's shift.", "With r²SCAN, VASP also relaxed the states that are stable or nearly so in a larger supercell, of 144 atoms whose images lie 12.5 Å apart, and corrected them likewise. That changed their energies by 0.00 eV at +1, −0.01 eV at 0 and −0.03 eV at −1. The results include those changes, while the structures, the relaxation that follows a capture and any other state's energy are the first cell's. Counting from the valence-band top, the first cell alone gave (+1/−1) at 3.18 eV.", "The level (+1/−1) takes more than one electron at once (negative U), and there the charge 0 lies 0.25 eV higher.", "At a charge of +1, it has 7 O at 1.98 to 2.35 Å, where Zr had 7 O at 2.05 to 2.27 Å. At a charge of −1, it has 6 O at 2.05 to 2.44 Å, where Zr had 7 O at 2.05 to 2.27 Å (of which 1 O is now 2.57 Å away).", "At a charge of −1 the defect can capture a hole from the valence-band top, which frees 2.92 eV. The atoms then move, by 1.7 amu^½ Å in mass-weighted distance, and give 0.94 eV to phonons, so the emission peaks at 1.98 eV. Of that relaxation, 0.30 eV is the correction for the cell's size, mostly for the ions' polarisation beyond it. The motion and its forces are only those within the cell. By the forces that set off that motion, the phonons' mean energy is 64 meV, and so the Huang–Rhys factor is 15. That makes the band 0.58 eV wide at half its height in the cold, and 0.63 eV at 300 K. The two states' parabolas cross 1.0 eV up, which is the classical barrier to capture without light. Any error in HSE06's gap passes into these energies. This capture is at the level (0/−1), 2.92 eV above the valence-band top and 2.29 eV below the conduction-band bottom. That isn't among the levels above, since the state at a charge of 0 misses being stable by 0.25 eV where it comes nearest. In that state, with one unpaired electron and 34% of the atoms' spin on one Sb, it has 6 O at 2.02 to 2.26 Å, where Zr had 7 O at 2.05 to 2.27 Å (of which 1 O is now 2.48 Å away). Stiff modes rule the phonons' mean energy, so the Huang–Rhys factor is a lower bound. The hole is taken from its band's edge, though by this method it first traps itself in this crystal, by 0.38 eV, which would lower the zero-phonon line by as much. In our tests in GaN, this method's emission peaks were 0.15 to 0.9 eV too low.", "O₂ is taken as no richer than at 1000 K and 1 bar, and all else is at 0 K. With the Fermi level less than 2.15 eV above the valence-band top, or less than 1.03 eV below the conduction-band bottom, its energy is below zero, so it would form until it had pushed the Fermi level back.", "Only the nearest neighbours are listed, so longer bonds may be left out. HSE06 often makes so wide a gap too narrow, by a few tenths of an eV or, in the widest, by over 2 eV, so levels may lie further from one edge or both than is given, and one just inside the true gap may be missed. The edges' error also passes into the formation energies of charged states, and of those with a shallow or localised carrier.", "The functionals r²SCAN, HSE06 and DD-RSH-CAM agree that this defect can turn positive (a donor level) or negative (an acceptor level), and that it is stable at a charge of +1 and −1. A level counts here however deep it is, and needn't dope the crystal. The one level that can be compared is (+1/−1): r²SCAN, HSE06 and DD-RSH-CAM put it 61%, 60% and 62% of the way up their gaps, and differ by 2% of the gap. These results aren't independent: each hybrid starts from r²SCAN's structures and spins and tries no other charge, and r²SCAN takes HSE06's band edges.", "Across a series of dopants on Zr's site in this crystal, r²SCAN, HSE06 and DD-RSH-CAM mostly agree on the trend of the levels that all three give as values. Among 13 dopants, 30 pairs of those levels have the same charges and lie at least 5% of the gap apart in some functional, and all three put 29 of these pairs in the same order. That leaves out any level that one of them doesn't settle, on which they may agree less. On whether a dopant can turn positive, negative, both or neither anywhere in the gap, they agree for 10 of the 10 whose stable charges all three give."]}, "run_times": {"this_property": ["Our DFT code, r²SCAN single point (12 atoms, 72 k-points): 8 s on 4 vCPUs (AMD EPYC).", "Our DFT code, HSE06 single point with band energies (12 atoms, 40 k-points, bands at 5 k-points): 29 s on 16 vCPUs (AMD EPYC).", "Our DFT code, r²SCAN single point with band energies (12 atoms, 126 k-points, bands at 4 k-points): 7 s on 4 vCPUs (AMD EPYC).", "Our DFT code, r²SCAN DFPT Γ-point phonons, permittivity and Born charges with their ground state (12 atoms, 72 k-points, further k-points of its own for the field's response): 28 s on 16 vCPUs (Intel Xeon).", "pydefect, finite-size charge corrections, 24 runs: 2 to 4 s each on 4 vCPUs (AMD EPYC), summing to 70 s.", "Its runs, timed or not, include those on the perfect crystal, and any on an element, but not those behind its hull of competing phases."]}}